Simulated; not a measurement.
{"formula": "K2HgPu3O12", "space_group": "P-1", "property": "relaxed structure and formation energy", "method": {"name": "r²SCAN", "program": "dft", "known_error": "On compounds of Pa to Cm in our tests, with or without rVV10, it missed over 50 measured formation enthalpies by 0.07 to 0.08 eV per atom and 147 volumes by 2.2% on average."}, "notes": ["The values with spin–orbit coupling rest on a further run, with no atom moved and the spins started along c. All the others leave it out. With Pa to Cm we haven't tested the coupling's effect on the formation energy against measurement, and it can differ much between functionals and between programs.", "The hull is built from a list of measured and predicted phases of these elements, in the same method. Most of those were relaxed by a learned potential and then loosely by DFT, which in a few left the potential's cell as it was.", "In our tests the cohesive energies of Th to Cm missed by up to 1 eV per atom.", "The density takes Pu's mass number as 244.", "A label such as Pu1 counts that element's sites, in the structure's order.", "Our list of phases has no other structure of this formula, so none was compared.", "A partly filled 5f shell has several states in r²SCAN, and a calculation can end in one that is up to 0.1 eV per atom above the lowest, with another gap and another ranking of the magnetic orders. An order of the 5f electrons can distort a crystal far more here than it really does: in our tests it strained a cubic one by 3.5%.", "The moments on plutonium are the spins alone, without the orbital moment, which opposes the spin and is usually as large or larger. The real moments on plutonium, and their order, may be quite different, or they may vanish.", "Plutonium has no stable isotope, so this crystal is radioactive.", "With spin–orbit coupling a gap in r²SCAN is usually too narrow, so it needn't be nearer the real one than the gap without.", "r²SCAN can choose the wrong magnetic order, or give one to a crystal that really has none."], "caution": "Some of these results are doubtful; see the notes after them.", "values": {"formation_energy_eV_per_atom": -2.194, "energy_above_hull_meV_per_atom": 63, "cohesive_energy_eV_per_atom": 4.75, "band_gap_eV": 1.18, "gap_is_direct": false, "least_direct_gap_eV": 1.25, "density_g_per_cm3": 6.35, "volume_Å3_per_atom": 17.49, "magnetic_order": "ferrimagnetic", "kind_of_order_is_decided_in_this_method": false, "net_moment_μB_per_formula_unit": 2.0, "formation_energy_with_spin_orbit_eV_per_atom": -2.278, "band_gap_with_spin_orbit_eV": 0.97, "dimensions_of_bonding": 3, "is_polar": false, "nearest_neighbours_Å": {"Pu–O": 1.77, "Hg–O": 2.01, "K–O": 2.68}, "neighbours": {"K": "7 O (6 at 2.68 to 3.16 and 1 at 3.57 Å) [2 more O at 3.84 to 3.86 Å]", "Hg": "4 O (2 at 2.01 and 2 at 2.70 Å, the nearest two 180° apart) [HgO₄, flat, with angles of 88, 92 and 180°; 2 more O at 3.01 Å]", "Pu1": "6 O (2 at 1.77, 2 at 2.24 and 2 at 2.26 Å, the nearest two 180° apart) [PuO₆ octahedron, uneven bonds]", "Pu2 and Pu3": "6 O at 1.80 to 2.23 Å [PuO₆ octahedron, uneven bonds, angles 87 to 93°]", "O1": "1 Pu at 1.80 Å, 1 Hg at 2.70 Å and 1 K at 2.92 Å", "O2": "2 Pu at 2.01 and 2.24 Å (135° apart) and 1 K at 2.81 Å", "O3": "1 Pu at 1.77 Å and 1 K at 2.68 Å", "O4": "2 Pu at 1.95 and 2.26 Å (142° apart) and 1 K at 3.57 Å", "O5": "1 Hg at 2.01 Å, 1 Pu at 2.04 Å and 1 K at 2.93 Å", "O6": "2 Pu at 2.00 and 2.23 Å (141° apart) and 2 K at 2.95 and 3.16 Å"}, "shortest_distances_of_other_pairs_Å": {"Hg–Pu": 3.53, "K–K": 3.87, "K–Pu": 3.92, "Pu–Pu": 3.93}, "lowest_mixture_of_other_formulas": [{"formula": "K2Pu2O7", "space_group": "P-1", "share_of_atoms": 0.611, "formation_energy_eV_per_atom": -2.639, "structure_is_by_analogy": true}, {"formula": "PuO2", "space_group": "Fm-3m", "share_of_atoms": 0.167, "formation_energy_eV_per_atom": -3.581, "structure_is_from": "the Materials Project"}, {"formula": "O2", "space_group": "C2/m", "share_of_atoms": 0.111, "formation_energy_eV_per_atom": -0.028, "structure_is_from": "the Materials Project"}, {"formula": "HgO", "space_group": "Pnma", "share_of_atoms": 0.111, "formation_energy_eV_per_atom": -0.403, "structure_is_from": "the Materials Project"}], "energy_above_that_mixture_meV_per_atom": 63}, "structure": {"cell": {"a": 7.054, "b": 7.425, "c": 7.699, "alpha": 62.53, "beta": 65.18, "gamma": 66.92}, "sites": [["K", "2i", 0.4363, 0.3688, 0.2945], ["Hg", "1a", 0, 0, 0], ["Pu", "1b", 0, 0, 0.5], ["Pu", "1c", 0, 0.5, 0], ["Pu", "1d", 0.5, 0, 0], ["O", "2i", 0.0466, 0.5814, 0.1627], ["O", "2i", 0.1215, 0.7306, 0.7546], ["O", "2i", 0.126, 0.1591, 0.5076], ["O", "2i", 0.3028, 0.894, 0.2705], ["O", "2i", 0.3199, 0.9691, 0.8699], ["O", "2i", 0.3343, 0.2961, 0.9725]], "relaxed_in": "r²SCAN", "before_relaxation": {"source": "a calculated one from the Alexandria database", "space_group": "R-3m", "cell": {"a": 7.986, "c": 17.925}, "sites": [["K", "6c", 0, 0, 0.368], ["Hg", "3a", 0, 0, 0], ["Pu", "9d", 0.5, 0, 0.5], ["O", "18h", 0.1272, 0.8728, 0.1759], ["O", "18h", 0.153, 0.847, 0.9386]]}}, "notes_on_the_results": {"notes": ["A learned potential took the first steps in at least one of the crystal's relaxations, and DFT finished the one that gave this structure. No distortion of lower symmetry was looked for, except any that an order of spins or orbitals brings, so the crystal may be unstable against one.", "The crystal's relaxation began in space group R-3m with 18 atoms in the primitive cell, and didn't keep that symmetry.", "Through its 4 O, Hg shares corners with 4 Pu. Through its 6 O, Pu1 shares corners with 4 Pu (Pu–O–Pu 135 to 142°). Through their 6 O, Pu2 and Pu3 each share corners with 2 Hg and 4 Pu (Pu–O–Pu 135 to 142°). That count leaves out K.", "The formation energy is relative to bcc K, solid Hg, distorted δ-Pu (not its usual form, antiferromagnetic in r²SCAN, unlike the real metal) and O₂ molecules.", "The magnetic order is undecided, since the lowest states are too close to rank with confidence.", "The band gap is indirect, from a point near k = (0.26, −0.38, 0.03) to Γ. Both edges of the gap belong to the majority spin. The least direct gap within one spin lies at the zone-boundary point k = (0.5, 0.5, 0.5). r²SCAN puts the filled 5f levels of plutonium too high and the empty ones too low, so the real gap may be much wider than r²SCAN's, as it was by 1.5 to 2 eV in our tests of three dioxides. Here k is in the reciprocal axes of the conventional cell."]}, "run_times": {"relaxation_and_ground_state": ["The learned potential PET-OMat, first guess at the structure, which DFT may not use (18 atoms): 9 s on 4 vCPUs (Intel Xeon).", "r²SCAN single point, 24 runs: from 37 s (18 atoms, 4×4×4 k-mesh, light settings) to 14 min (36 atoms, 60 k-points, spin-polarised) on 4 vCPUs (Intel Xeon), summing to 95 min.", "r²SCAN single point, 31 runs (spin-polarised): from 27 s to 6.2 min (both of those: 36 atoms, 32 k-points, light settings) on 16 vCPUs, summing to 53 min.", "r²SCAN relaxation, 11 runs (spin-polarised): from 27 s (18 atoms, 4×4×4 k-mesh, 5 steps) to 25 min (36 atoms, 36 k-points, 20 steps) on 16 vCPUs, summing to 80 min.", "r²SCAN relaxation, 3 runs (18 atoms, 36 k-points, spin-polarised): from 5.1 min (3 steps) to 48 min (30 steps) on 4 vCPUs (Intel Xeon), summing to 85 min.", "r²SCAN single point with band energies (18 atoms, 120 k-points, bands at 156 k-points, spin-polarised): 7.5 min on 16 vCPUs (Intel Xeon).", "r²SCAN single point with band energies, 3 runs (18 atoms, spin-polarised): from 4.0 min (3×3×3 k-mesh, bands at 16 k-points) to 11 min (120 k-points, bands at 91 k-points) on 4 vCPUs (Intel Xeon), summing to 24 min.", "r²SCAN+SOC single point with band energies (18 atoms, 3×3×3 k-mesh, bands at 16 k-points): 20 min on 4 vCPUs (Intel Xeon).", "r²SCAN+SOC single point with band energies (18 atoms, 3×3×3 k-mesh, with a search for the band edges over many further k-points): 37 min on 16 vCPUs (Intel Xeon).", "Together these used 62 vCPU-hours."]}}